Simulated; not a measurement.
{"title": "H(g) + SiH₃* → SiH₂* + H₂(g), at a surface C atom on otherwise H-covered diamond(110)", "sort": "abstraction by a radical", "process": "epitaxy on diamond from the vapour, or its doping, pretreatment or contamination", "equation": "H(g) + SiH₃* → SiH₂* + H₂(g)", "surface": "H-covered diamond(110): unreconstructed. Each dangling bond bears H, except at the reacting site. The site is two bonded surface atoms (C and C), of which the first bears SiH₃ and the second H. The step takes place at the first of those two atoms. In the equation, * marks a group on the surface.", "molecules": ["atomic hydrogen"], "series": [{"series": "abstraction by a radical, as the reaction changes (crystal: diamond; face: (110); cover of the other sites: H; other atom's group: H; at a surface C atom)", "what_changes": "the reaction", "here": "H(g) + SiH₃* → SiH₂* + H₂(g)"}, {"series": "abstraction by a radical, as the face changes (reaction: H(g) + SiH₃* → SiH₂* + H₂(g); crystal: diamond; cover of the other sites: H; other atom's group: H; at a surface C atom)", "what_changes": "the face", "here": "(110)"}], "method": {"slab": "The slab has 4 atomic layers, and was built at the bulk's r²SCAN+rVV10 lattice constants. Its lowest layer is held, as is the underside's ending of H. The top's reconstruction and cover were chosen, and weren't tested against others. For this record DFT relaxed all but the 48 held atoms of the slab's 147 (SiC₉₆H₅₀), in a periodic cell of 10.06 by 10.67 Å at 90° (1.07 nm²) that is 22.5 Å high.", "dft": "Plane-wave PAW DFT in our DFT code, with a cutoff of 510 eV (around which the plane waves fade out), a 2×2 mesh of k-points shifted from Γ by 0.5 and 0.5 of a step, Gaussian smearing of 0.02 eV and a dipole correction. Each gas is one molecule in a box, at the same cutoff. Structures were converged on r²SCAN+rVV10's own forces, to 0.03 eV/Å unless a doubt says otherwise, by our optimiser, in which a learned potential only chooses the next point. Each energy is then a single point with a search for lower electronic states, magnetic ones included. The values in HSE06-D3(BJ), rev-vdW-DF2, RPBE and ωB97M-V are such single points on r²SCAN+rVV10's structures, and not those methods' own minima or saddles. RPBE has no dispersion term, so can put a state that dispersion binds, as it does a large adsorbed molecule, far too high.", "search": "Paths were searched with the potential PET-MAD (PET-MAD-S 1.6, learned from r²SCAN without spin), with D3(BJ) added. From 3 choices of reacting atoms it relaxed 80 poses with the bonds half made, tried to climb from 14 of them to saddles, and drove the bonds from 26 other starts, and found 1 path. One of the lowest paths was then tried in DFT. A lower path, or another reaction altogether, may exist. Any barrier between the gas and the path's start wasn't searched for in DFT.", "clusters": "A value “on a cluster” is the slab's in ωB97M-V, plus the named method's less ωB97M-V's on CH7Si, which is cut from each structure around the reacting atoms, with H on its 3 cut bonds. A gas is its own cluster. Those runs are our DFT code's, all-electron and scalar-relativistic, with the functionals in x2c-TZVPPall with added diffuse functions, and with no counterpoise correction. CCSD(T) is on restricted Hartree–Fock orbitals, with a frozen core and frozen natural orbitals, in x2c-TZVPPall, and MP2 adds the step to x2c-QZVPPall with diffuse functions, without extrapolating. Whatever the cluster leaves out, such as most of a molecule's binding by dispersion, stays the hybrid's. As a test of the cut, the change from r²SCAN+rVV10 to ωB97M-V in the reaction energy differs by 0.08 eV between cluster and slab, or 9% of that value.", "zero_point_terms": "They are harmonic, from the vibrations of 6 atoms at and around the reacting bonds, with all the others held. Each is for r²SCAN+rVV10's own states, and needn't suit a method whose value is between others."}, "known_errors": ["This sort of step missed our check against measurements. Against 3 measured activation energies for an H atom to take hydrogen from silicon or diamond, with zero-point terms added and the lowest of our mechanisms for each, r²SCAN+rVV10 was off by 0.15 eV on average (131% of their mean size), and too low in each. Most of that error is diamond's, as silicon has almost no barrier.", "In 94 random steps of this kind, a second search with two to four times the tries found a path more than 0.1 eV lower, or one with no barrier, in 6, where barriers averaged 1.0 eV. Six slower ones hadn't ended, and neither search can find a mechanism that wasn't among its routes.", "On our structures, mostly of non-metals, VASP's single points repeated 133 of r²SCAN+rVV10's barriers to 0.008 eV on average (1% of their mean size), and 159 reaction energies to 0.012 eV (1%). A finer k-mesh moved such values by under 0.01 eV on average (under 1%), and by 0.17 eV at most.", "Energies are electronic ones, extrapolated to no smearing, with no zero-point, thermal or entropy terms and no spin–orbit coupling. They hold for this slab and coverage, and the slab's size wasn't varied for this case."], "reacting_bonds": {"site_and_mechanism": "the radical bonds to the H atom", "bonds_to_form": ["H148–H146"], "bonds_to_break": ["Si144–H146"]}, "outcome": "No barrier was found along this path. DFT followed it downhill to the reacted state. It starts 0.07 eV below the reactants apart, with the gas's nearest atom 2.3 Å from one of the surface's. That took a rough scan of the bonds' lengths out of a shallow minimum, which rose by no more than 0.04 eV. The path's largest rise is from the path's end to the products apart.", "values": [{"quantity": "barrier from the path's start to its end", "definition": "No saddle was found, in r²SCAN+rVV10. The other methods didn't test that.", "eV": {"r²SCAN+rVV10": 0.0}}, {"quantity": "largest rise", "definition": "Each method's own largest rise from one state to a later one, between the reactants and the products, among the states that it calculated. In r²SCAN+rVV10 it's from the path's end to the products apart.", "eV": {"r²SCAN+rVV10": 0.05, "CCSD(T) on a cluster": 0.08, "HSE06-D3(BJ)": 0.07, "rev-vdW-DF2": 0.06, "RPBE": 0.06, "ωB97M-V": 0.07}, "agreement": "The slab's 4 methods with dispersion span 0.02 eV.", "zero_point_term_to_add_eV": {"r²SCAN+rVV10": -0.05}}, {"quantity": "adsorption energy", "definition": "The energy of the path's start less that of the reactants apart. It's negative where the gas binds, before it reacts. Only places near the reacting sites were searched.", "eV": {"r²SCAN+rVV10": -0.07, "CCSD(T) on a cluster": 0.02, "HSE06-D3(BJ)": 0.0, "rev-vdW-DF2": -0.06, "RPBE": 0.06, "ωB97M-V": 0.07}, "agreement": "The slab's 4 methods with dispersion disagree on the sign, and span 0.14 eV. RPBE, without dispersion, has the opposite sign to r²SCAN+rVV10.", "zero_point_term_to_add_eV": {"r²SCAN+rVV10": 0.02}}, {"quantity": "reaction energy", "definition": "The energy of the products apart less that of the reactants apart. It's negative where the step releases energy. The surface after was relaxed from this path's end, and may not be in its lowest form.", "eV": {"r²SCAN+rVV10": -0.91, "CCSD(T) on a cluster": -0.72, "HSE06-D3(BJ)": -0.77, "rev-vdW-DF2": -1.01, "RPBE": -0.98, "ωB97M-V": -0.65}, "agreement": "The slab's 4 methods with dispersion agree on the sign, and span 0.36 eV, or 40% of r²SCAN+rVV10's value. RPBE, without dispersion, has the same sign as r²SCAN+rVV10.", "zero_point_term_to_add_eV": {"r²SCAN+rVV10": 0.01}}, {"quantity": "reaction energy before anything leaves", "definition": "The energy of the path's end less that of the reactants apart.", "eV": {"r²SCAN+rVV10": -0.96, "CCSD(T) on a cluster": -0.79, "HSE06-D3(BJ)": -0.84, "rev-vdW-DF2": -1.07, "RPBE": -0.96, "ωB97M-V": -0.73}, "agreement": "The slab's 4 methods with dispersion agree on the sign, and span 0.34 eV, or 35% of r²SCAN+rVV10's value. RPBE, without dispersion, has the same sign as r²SCAN+rVV10.", "zero_point_term_to_add_eV": {"r²SCAN+rVV10": 0.06}}, {"quantity": "desorption energy of what leaves", "definition": "The energy of the products apart less that of the path's end. It includes the surface's relaxation afterwards, and no barrier to it was searched for.", "eV": {"r²SCAN+rVV10": 0.05, "CCSD(T) on a cluster": 0.08, "HSE06-D3(BJ)": 0.07, "rev-vdW-DF2": 0.06, "RPBE": -0.03, "ωB97M-V": 0.07}, "agreement": "The slab's 4 methods with dispersion agree on the sign, and span 0.02 eV.", "zero_point_term_to_add_eV": {"r²SCAN+rVV10": -0.05}}], "states": {"about": "All of these are r²SCAN+rVV10's, unless a key names another method. An atom's number is its place in the cell, and a bonded neighbour is any atom within about 1.3 times the sum of the covalent radii, which at a saddle can be a mere contact. Energies count from the surface before the step, with any arriving gas far away. Stiff vibrations are the harmonic ones above 1300 cm⁻¹, of the atoms around the reacting bonds alone. Atoms' moments are Hirshfeld's. A slab's gap and edges are those of the whole thin slab at its k-points, surface states and underside included, so they aren't the material's own. Those points omit Γ, so they can overstate even the slab's gap, and serve only to compare states. Where a molecule has no bound empty level, its LUMO is a state of its box. The dipole is the whole cell's, and is positive where its positive end is on top.", "in_order": [{"state": "the surface before the step", "is": "a minimum", "lengths_Å": {"Si144–H146": 1.49}, "stiff_vibrations_per_cm": [2174, 2176, 2188], "bonded_neighbours_Å": {"Si144": "H145 1.49, H147 1.49, H146 1.49, C11 1.96", "H146": "Si144 1.49"}, "bader_charges_e": {"Si144": 2.73, "H146": -0.7}, "gap_eV": {"r²SCAN+rVV10": 3.45, "HSE06-D3(BJ)": 3.92}, "band_edges_from_the_vacuum_eV": {"r²SCAN+rVV10": {"highest_filled": -4.38, "lowest_empty": -0.93}, "HSE06-D3(BJ)": {"highest_filled": -4.87, "lowest_empty": -0.94}}, "dipole_e_Å": -0.24}, {"state": "the arriving gas", "is": "an atom of H", "bonded_neighbours_Å": {"H148": "none"}, "bader_charges_e": {"H148": 0.0}, "moments_muB": {"molecule": 1.0, "H148": 1.0}}, {"state": "the path's start", "is": "a minimum", "energy_eV": -0.07, "lengths_Å": {"H148–H146": 2.47, "Si144–H146": 1.49}, "stiff_vibrations_per_cm": [2167, 2172, 2180], "bonded_neighbours_Å": {"Si144": "H145 1.49, H147 1.49, H146 1.49, C11 1.97", "H146": "Si144 1.49", "H148": "none"}, "bader_charges_e": {"Si144": 2.71, "H146": -0.69, "H148": -0.01}, "moments_muB": {"cell": 1.0, "H148": 0.84}, "gap_eV": {"r²SCAN+rVV10": 1.49, "HSE06-D3(BJ)": 2.88}, "dipole_e_Å": -0.29}, {"state": "the path's end", "is": "a minimum", "energy_eV": -0.96, "lengths_Å": {"H148–H146": 0.74, "Si144–H146": 3.76}, "stiff_vibrations_per_cm": [2128, 2144, 4395], "bonded_neighbours_Å": {"Si144": "H145 1.50, H147 1.50, C11 1.94", "H146": "H148 0.74", "H148": "H146 0.74"}, "bader_charges_e": {"Si144": 2.02, "H146": 0.01, "H148": -0.01}, "moments_muB": {"cell": -1.0, "Si144": -0.62}, "gap_eV": {"r²SCAN+rVV10": 1.95, "HSE06-D3(BJ)": 2.44}, "dipole_e_Å": -0.28}, {"state": "the surface after the step", "is": "a minimum", "stiff_vibrations_per_cm": [2125, 2142], "bonded_neighbours_Å": {"Si144": "H145 1.50, H147 1.50, C11 1.94"}, "bader_charges_e": {"Si144": 2.02}, "moments_muB": {"cell": -1.0, "Si144": -0.62}, "gap_eV": {"r²SCAN+rVV10": 1.96, "HSE06-D3(BJ)": 2.45}, "band_edges_from_the_vacuum_eV": {"r²SCAN+rVV10": {"highest_filled": -4.37, "lowest_empty": -2.41}, "HSE06-D3(BJ)": {"highest_filled": -4.72, "lowest_empty": -2.27}}, "dipole_e_Å": -0.28}, {"state": "the leaving gas", "is": "a molecule of H₂", "lengths_Å": {"H148–H146": 0.74}, "stiff_vibrations_per_cm": [4430], "bonded_neighbours_Å": {"H146": "H148 0.74", "H148": "H146 0.74"}, "bader_charges_e": {"H146": 0.0, "H148": 0.0}, "homo_lumo_gap_eV": {"r²SCAN+rVV10": 10.91, "HSE06-D3(BJ)": 11.49}}]}, "structures": {"about": "Positions in Å of the reacting groups and the atoms that hold them, with the vacuum along +z. The slab is periodic in its plane, so two bonded atoms may be printed a cell apart. The minima and saddles are r²SCAN+rVV10's.", "the path's start": "C11 5.03 3.54 10.70; Si144 5.03 4.06 12.59; H145 5.04 5.46 13.10; H146 3.83 3.43 13.21; H147 6.21 3.41 13.22; H148 5.02 4.40 15.15", "the path's end": "C11 5.03 3.53 10.69; Si144 5.03 4.16 12.52; H145 6.26 3.67 13.22; H146 1.52 4.14 13.87; H147 3.88 3.53 13.24; H148 0.78 4.15 13.96"}, "run_times": ["relaxations with the learned potential PET-MAD and D3(BJ) (147 atoms): 35 s on 8 vCPUs (Intel Xeon).", "search for the step's paths with the learned potential PET-MAD and D3(BJ) (148 atoms): 7,176 s on 16 vCPUs (AMD EPYC).", "r²SCAN+rVV10 relaxation in our DFT code, with the learned potential PET-MAD choosing the steps, 2 runs (146 to 147 atoms): 64 to 373 s each on 16 vCPUs (Intel Xeon).", "r²SCAN+rVV10 single point in our DFT code, with a search for lower electronic states, 4 runs (146 to 148 atoms): 103 to 236 s each on 16 vCPUs (Intel Xeon, Intel Xeon 6975P-C, Intel Xeon Platinum 8488C).", "r²SCAN+rVV10 relaxation of a molecule in our DFT code, with the learned potential PET-MAD choosing the steps, 2 runs (1 to 2 atoms): 26 to 35 s each on 8 vCPUs (AMD EPYC, Intel Xeon).", "r²SCAN+rVV10 single point of a molecule in our DFT code, with a search for lower electronic states, 2 runs (1 to 2 atoms): 20 to 34 s each on 8 vCPUs (AMD EPYC, AMD EPYC 9755).", "r²SCAN+rVV10 search for saddles and their ends in our DFT code, with the learned potential PET-MAD choosing the steps (148 atoms): 1,799 s on 16 vCPUs (Intel Xeon).", "rev-vdW-DF2 single point of a molecule in our DFT code, with a search for lower electronic states, 2 runs (1 to 2 atoms): 10 to 17 s each on 8 vCPUs (AMD EPYC, Intel Xeon).", "RPBE single point of a molecule in our DFT code, with a search for lower electronic states, 2 runs (1 to 2 atoms): 7 to 14 s each on 8 vCPUs (AMD EPYC, Intel Xeon).", "HSE06-D3(BJ) single point of a molecule in our DFT code, with a search for lower electronic states, 2 runs (1 to 2 atoms): 8 to 26 s each on 8 vCPUs (AMD EPYC, Intel Xeon).", "ωB97M-V single point of a molecule in our DFT code, with a search for lower electronic states, 2 runs (1 to 2 atoms): 18 to 66 s each on 8 vCPUs (AMD EPYC, Intel Xeon).", "rev-vdW-DF2 single point in our DFT code, with a search for lower electronic states (147 atoms): 53 s on 16 vCPUs (AMD EPYC).", "RPBE single point in our DFT code, with a search for lower electronic states (147 atoms): 81 s on 16 vCPUs (Intel Xeon Platinum 8488C).", "HSE06-D3(BJ) single point in our DFT code, with a search for lower electronic states (147 atoms): 33 s on one H100.", "ωB97M-V single point in our DFT code, with a search for lower electronic states (147 atoms): 34 s on one H100.", "rev-vdW-DF2 single points on 3 structures in our DFT code, with a search for lower electronic states (148 atoms): 645 s on 16 vCPUs (Intel Xeon).", "RPBE single points on 3 structures in our DFT code, with a search for lower electronic states (148 atoms): 437 s on 16 vCPUs (Intel Xeon).", "HSE06-D3(BJ) single points on 3 structures in our DFT code, with a search for lower electronic states (148 atoms): 50 s on one H100.", "ωB97M-V single points on 3 structures in our DFT code, with a search for lower electronic states (148 atoms): 100 s on one H100.", "r²SCAN+rVV10 force constants by finite differences in our DFT code, 4 runs (146 to 148 atoms): 315 to 1,369 s each on 16 vCPUs (AMD EPYC, Intel Xeon, Intel Xeon Platinum 8488C).", "r²SCAN+rVV10 force constants by finite differences in our DFT code, 2 runs (1 to 2 atoms): 24 to 52 s each on 8 vCPUs (AMD EPYC, Intel Xeon).", "single points of a molecule or a capped cluster in HSE06-D3(BJ), ωB97M-V, r²SCAN+rVV10, in a triple-zeta basis, in our DFT code, 6 runs (1 to 9 atoms): 3 to 193 s each on 8 vCPUs (AMD EPYC, Intel Xeon).", "CCSD(T) of a molecule or a capped cluster in a triple-zeta basis, with MP2 in a quadruple-zeta one, in our DFT code, 6 runs (1 to 9 atoms): 2 to 247 s each on 8 vCPUs (AMD EPYC, Intel Xeon)."]}